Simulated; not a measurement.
{"series": "recombinative desorption, as the reaction changes (crystal: Si; face: (001)-2×1; cover of the other sites: H; site: neighbouring atoms of two dimers in one row; a guest atom: with one As atom just under the site)", "what_changes": "the reaction", "about": "These values are gathered from the members' own records, and the series may have further members that aren't given here. A pair of members is compared in the methods that have both. The methods disagree on it if two put it in opposite orders, each by more than any stated margin, and it's otherwise too close to tell if one is within that margin. Signs are counted likewise. A percentage is null where the mean size is within the margin. Agreement between methods doesn't show that they're right.", "quantities": [{"quantity": "the barrier from the lowest earlier minimum on the surface to the saddle, in eV", "methods_and_checks": ["Plane-wave PAW DFT on slabs in the DFT code, with no zero-point terms. A learned potential proposed the structures, r²SCAN+rVV10 converged them, and any other method is a single point on those. This sort of step missed our check against measurements. Against 6 measured barriers to the desorption of H₂ from Si, Ge and diamond, and of HCl and HBr from Ge, with zero-point terms added and the lowest of our mechanisms for each, r²SCAN+rVV10 was off by 0.33 eV on average (15% of their mean size), and too high in 4. On the same structures the error was 0.34 eV (15%) in HSE06-D3(BJ), 0.43 eV (19%) in rev-vdW-DF2, 0.49 eV (21%) in RPBE. Of 8 differences over 0.3 eV between those cases, r²SCAN+rVV10 had the right sign in 8, and was off by 0.63 eV (39%) on average. Most of the references rest on desorption peaks with an assumed prefactor, and are uncertain by about 15%. The largest misses, on diamond, are each for one mechanism. RPBE has no dispersion term, so can put a state that dispersion binds, as it does a large adsorbed molecule, far too high. The methods' agreement is therefore also counted without it."], "members": [{"member": "Cl* + H* → HCl(g), at neighbouring atoms of two dimers in one row (Si–Cl and Si–H)", "note": "The program warned of one of its states in HSE06-D3(BJ).", "r²SCAN+rVV10": 2.05, "HSE06-D3(BJ)": 1.95, "rev-vdW-DF2": 1.89, "RPBE": 1.77}, {"member": "H* + H* → H₂(g), at neighbouring atoms of two dimers in one row (Si–H and Si–H)", "note": "The program warned of one of its states in HSE06-D3(BJ).", "r²SCAN+rVV10": 1.64, "HSE06-D3(BJ)": 1.63, "rev-vdW-DF2": 1.5, "RPBE": 1.49}], "agreement": {"margin": 0.03, "all methods but RPBE": {"on_each_member's_sign": {"agree": 2, "disagree": 0}, "on_each_pair's_order": {"agree": 1, "disagree": 0}}, "all methods": {"on_each_member's_sign": {"agree": 2, "disagree": 0}, "on_each_pair's_order": {"agree": 1, "disagree": 0}}, "HSE06-D3(BJ) against r²SCAN+rVV10": {"on_each_member's_sign": {"agree": 2, "disagree": 0}, "on_each_pair's_order": {"agree": 1, "disagree": 0}, "mean_difference": -0.055, "mean_absolute_difference_as_percent_of_the_mean_size": 3.0, "mean_absolute_difference_in_changes_between_members_as_percent_of_their_mean_size": 22.0}, "rev-vdW-DF2 against r²SCAN+rVV10": {"on_each_member's_sign": {"agree": 2, "disagree": 0}, "on_each_pair's_order": {"agree": 1, "disagree": 0}, "mean_difference": -0.15, "mean_absolute_difference_as_percent_of_the_mean_size": 8.1, "mean_absolute_difference_in_changes_between_members_as_percent_of_their_mean_size": 4.9}, "RPBE against r²SCAN+rVV10": {"on_each_member's_sign": {"agree": 2, "disagree": 0}, "on_each_pair's_order": {"agree": 1, "disagree": 0}, "mean_difference": -0.215, "mean_absolute_difference_as_percent_of_the_mean_size": 11.7, "mean_absolute_difference_in_changes_between_members_as_percent_of_their_mean_size": 31.7}}}, {"quantity": "the largest rise on the whole way from the reactants to the products, any desorption included, in eV", "methods_and_checks": ["Plane-wave PAW DFT on slabs in the DFT code, with no zero-point terms. A learned potential proposed the structures, r²SCAN+rVV10 converged them, and any other method is a single point on those. This sort of step missed our check against measurements. Against 6 measured barriers to the desorption of H₂ from Si, Ge and diamond, and of HCl and HBr from Ge, with zero-point terms added and the lowest of our mechanisms for each, r²SCAN+rVV10 was off by 0.33 eV on average (15% of their mean size), and too high in 4. On the same structures the error was 0.34 eV (15%) in HSE06-D3(BJ), 0.43 eV (19%) in rev-vdW-DF2, 0.49 eV (21%) in RPBE. Of 8 differences over 0.3 eV between those cases, r²SCAN+rVV10 had the right sign in 8, and was off by 0.63 eV (39%) on average. Most of the references rest on desorption peaks with an assumed prefactor, and are uncertain by about 15%. The largest misses, on diamond, are each for one mechanism. RPBE has no dispersion term, so can put a state that dispersion binds, as it does a large adsorbed molecule, far too high. The methods' agreement is therefore also counted without it."], "members": [{"member": "Cl* + H* → HCl(g), at neighbouring atoms of two dimers in one row (Si–Cl and Si–H)", "note": "The program warned of one of its states in HSE06-D3(BJ).", "r²SCAN+rVV10": 2.18, "HSE06-D3(BJ)": 2.08, "rev-vdW-DF2": 2.03, "RPBE": 1.77}, {"member": "H* + H* → H₂(g), at neighbouring atoms of two dimers in one row (Si–H and Si–H)", "note": "The program warned of one of its states in HSE06-D3(BJ).", "r²SCAN+rVV10": 1.64, "HSE06-D3(BJ)": 1.63, "rev-vdW-DF2": 1.5, "RPBE": 1.49}], "agreement": {"margin": 0.03, "all methods but RPBE": {"on_each_member's_sign": {"agree": 2, "disagree": 0}, "on_each_pair's_order": {"agree": 1, "disagree": 0}}, "all methods": {"on_each_member's_sign": {"agree": 2, "disagree": 0}, "on_each_pair's_order": {"agree": 1, "disagree": 0}}, "HSE06-D3(BJ) against r²SCAN+rVV10": {"on_each_member's_sign": {"agree": 2, "disagree": 0}, "on_each_pair's_order": {"agree": 1, "disagree": 0}, "mean_difference": -0.055, "mean_absolute_difference_as_percent_of_the_mean_size": 2.9, "mean_absolute_difference_in_changes_between_members_as_percent_of_their_mean_size": 16.7}, "rev-vdW-DF2 against r²SCAN+rVV10": {"on_each_member's_sign": {"agree": 2, "disagree": 0}, "on_each_pair's_order": {"agree": 1, "disagree": 0}, "mean_difference": -0.145, "mean_absolute_difference_as_percent_of_the_mean_size": 7.6, "mean_absolute_difference_in_changes_between_members_as_percent_of_their_mean_size": 1.9}, "RPBE against r²SCAN+rVV10": {"on_each_member's_sign": {"agree": 2, "disagree": 0}, "on_each_pair's_order": {"agree": 1, "disagree": 0}, "mean_difference": -0.28, "mean_absolute_difference_as_percent_of_the_mean_size": 14.7, "mean_absolute_difference_in_changes_between_members_as_percent_of_their_mean_size": 48.1}}}, {"quantity": "the reaction energy, in eV", "methods_and_checks": ["Plane-wave PAW DFT on slabs in the DFT code, with no zero-point terms. A learned potential proposed the structures, r²SCAN+rVV10 converged them, and any other method is a single point on those. This sort of step missed our check against measurements. Against 6 measured barriers to the desorption of H₂ from Si, Ge and diamond, and of HCl and HBr from Ge, with zero-point terms added and the lowest of our mechanisms for each, r²SCAN+rVV10 was off by 0.33 eV on average (15% of their mean size), and too high in 4. On the same structures the error was 0.34 eV (15%) in HSE06-D3(BJ), 0.43 eV (19%) in rev-vdW-DF2, 0.49 eV (21%) in RPBE. Of 8 differences over 0.3 eV between those cases, r²SCAN+rVV10 had the right sign in 8, and was off by 0.63 eV (39%) on average. Most of the references rest on desorption peaks with an assumed prefactor, and are uncertain by about 15%. The largest misses, on diamond, are each for one mechanism. RPBE has no dispersion term, so can put a state that dispersion binds, as it does a large adsorbed molecule, far too high. The methods' agreement is therefore also counted without it."], "members": [{"member": "Cl* + H* → HCl(g), at neighbouring atoms of two dimers in one row (Si–Cl and Si–H)", "note": "The program warned of one of its states in HSE06-D3(BJ).", "r²SCAN+rVV10": 2.18, "HSE06-D3(BJ)": 2.08, "rev-vdW-DF2": 2.03, "RPBE": 1.66}, {"member": "H* + H* → H₂(g), at neighbouring atoms of two dimers in one row (Si–H and Si–H)", "note": "The program warned of one of its states in HSE06-D3(BJ).", "r²SCAN+rVV10": 1.32, "HSE06-D3(BJ)": 1.24, "rev-vdW-DF2": 1.18, "RPBE": 1.01}], "agreement": {"margin": 0.03, "all methods but RPBE": {"on_each_member's_sign": {"agree": 2, "disagree": 0}, "on_each_pair's_order": {"agree": 1, "disagree": 0}}, "all methods": {"on_each_member's_sign": {"agree": 2, "disagree": 0}, "on_each_pair's_order": {"agree": 1, "disagree": 0}}, "HSE06-D3(BJ) against r²SCAN+rVV10": {"on_each_member's_sign": {"agree": 2, "disagree": 0}, "on_each_pair's_order": {"agree": 1, "disagree": 0}, "mean_difference": -0.09, "mean_absolute_difference_as_percent_of_the_mean_size": 5.1, "mean_absolute_difference_in_changes_between_members_as_percent_of_their_mean_size": 2.3}, "rev-vdW-DF2 against r²SCAN+rVV10": {"on_each_member's_sign": {"agree": 2, "disagree": 0}, "on_each_pair's_order": {"agree": 1, "disagree": 0}, "mean_difference": -0.145, "mean_absolute_difference_as_percent_of_the_mean_size": 8.3, "mean_absolute_difference_in_changes_between_members_as_percent_of_their_mean_size": 1.2}, "RPBE against r²SCAN+rVV10": {"on_each_member's_sign": {"agree": 2, "disagree": 0}, "on_each_pair's_order": {"agree": 1, "disagree": 0}, "mean_difference": -0.415, "mean_absolute_difference_as_percent_of_the_mean_size": 23.7, "mean_absolute_difference_in_changes_between_members_as_percent_of_their_mean_size": 24.4}}}]}